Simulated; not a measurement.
{"compound": "Al(C3H9As)Br3", "formula": "C3H9AlAsBr3", "g_per_mol": 386.7, "ligands_with_charges_guessed_from_their_bond_lengths": {"C3H9As": "C[As](C)C, bound by 1 As in the start", "Br": "[Br-], bound by 1 Br in the start"}, "crystal": "This packing is hypothetical. The start is the measured structure of Ga(C3H9As)Br3 (at 120 K, Cheng et al., 2007, doi:10.1021/ic700895r; COD 4339916), with its Ga replaced by Al. A real crystal of the compound, if there is one, may pack or join in another way, which would probably make it less volatile. As it's used here, it's in P2_1/m and is made of molecules, with 2 C3H9AlAsBr3 in a primitive cell.", "method": "Plane-wave PAW DFT in VASP 6.6.1, at 520 eV, without spin–orbit coupling. rev-vdW-DF2 relaxed the crystal, with its cell and in its starting symmetry unless a mode at Γ proved clearly unstable, and the free molecule. r²SCAN-D4, r²SCAN+rVV10 and, in all but the dearest crystals, PBE0-D4 are single points on those structures. The compound is taken to stay this crystal and to evaporate whole: melting, other crystal forms, the loss of a ligand and decomposition weren't calculated, so a value doesn't show that it can be sublimed. Each molecule is in a cube that keeps it over 9 Å from its images, with a dipole correction. The crystal's k-mesh is 3×2×2 for its energies, in a primitive cell of 6.7×8.0×10.7 Å. PBE0's exact exchange is cut off at 7 Å in both phases. No larger or smaller molecule was tried in the vapour. Every method shares rev-vdW-DF2's harmonic vibrations. The crystal has no thermal expansion or disorder, which overstates the entropy of sublimation and the pressure. The gas is ideal, with one conformer and any mirror image. Above its melting point the real pressure is the liquid's, which is lower. The vibrations come from finite differences, of 0.015 Å in the gas and 0.015 Å in the crystal, in a cell of 102 atoms at one k-point, with Phonopy and no dipole–dipole correction. Imaginary modes count as real, and none as under 8 cm⁻¹. By our own approximation, each group that can turn has a weak further spring, so that its entropy tends to a free rotor's and doesn't grow without limit.", "known_errors": ["In a check against measurements, rev-vdW-DF2 met our marks for enthalpies and temperatures, but missed our mark for changes between like compounds. They're mostly halides, carbonyls, cyclopentadienyls and β-diketonates, with no amide or alkoxide. Some vibrations, single points and gases' shapes were redone after its first scores.", "On 69 measured crystals the enthalpy's mean error was 13% in rev-vdW-DF2, 13% in r²SCAN-D4, 19% in r²SCAN+rVV10 and 11% in PBE0-D4, with biases of +8%, +3%, +17% and +3%. Part of that is the measurements', as two of one compound differ by 13% on average, in the 39 that have several. In rev-vdW-DF2 the change between 92 like pairs was off by 14 kJ/mol (81% of its mean size), with the right sign in 40 of the 53 changes of 10 kJ/mol or more.", "On 29, the kelvins at which a measured pressure is reached were off by 8%, 12%, 8% and 12%, in that order of methods, and the pressures by a mean 1.0, 1.6, 1.0 and 1.7 powers of ten. For the 16 metal-organics, hypothetical packings included, log10 of the calculated pressure over the measured one averaged +1.2, +1.9, +0.1 and +2.4, and 9 M(acac)3's entropies of sublimation were 12 to 20% too high, which r²SCAN+rVV10's high enthalpies offset.", "Hypothetical packings were off by 24% in 25 enthalpies and 15% in 6 temperatures, in rev-vdW-DF2. The worst temperature, ZrBr4's, was off by -44%.", "A second DFT program, our DFT code, repeated 44 early crystals' static energies on the same structures. It differed by a mean 1.5% in r²SCAN+rVV10, but was always lower in rev-vdW-DF2: by 4 to 7% for compounds with carbon, and by up to 18% for halides.", "In small crystals, 680 eV (six tested) or finer grids (five) moved the static energies by 0.6% at most. Another 3 Å on the least vacuum and the mesh's least repeat (eleven) moved them by up to 0.3%, or 2% in SbI3. A larger cell for the vibrations moved six crystals' entropies by up to 1.6%, and their lowest optical modes by up to 7%, but in 39 whose first cell had forces of over 0.04 eV/Å it moved the entropy by up to 6%, and in 17 of those a low mode by 10 to 58%. ", "For a random 30 early molecules of over 35 atoms, a longer search of the gas's shapes, from another seed, gained at most 0.6 kJ/mol (0.3% of the static energy). "], "spin": {"net_unpaired_electrons": "0", "about": "No other spin of the crystal's own molecule was calculated."}, "sublimation": [{"change": "Al(C3H9As)Br3, crystal → Al(C3H9As)Br3, gas", "static_energy_kJ_per_mol": {"rev-vdW-DF2": 107.0, "r²SCAN-D4": 95.0, "r²SCAN+rVV10": 104.6, "PBE0-D4": 107.9, "range": "12.9 kJ/mol, 12% of their mean size"}, "enthalpy_at_298_K_kJ_per_mol": {"rev-vdW-DF2": 102.4, "r²SCAN-D4": 90.5, "r²SCAN+rVV10": 100.1, "PBE0-D4": 103.4, "range": "12.9 kJ/mol, 13% of their mean size"}, "entropy_at_298_K_and_1_bar_J_per_mol_K": 204, "zero_point_change_kJ_per_mol": -2.1}], "vapour_pressure_over_the_crystal": {"°C": [25, 75, 125, 175], "log10_Pa": {"r²SCAN-D4": [-0.2, 2.1, 3.8, 5.1], "r²SCAN+rVV10": [-1.9, 0.6, 2.5, 3.9], "PBE0-D4": [-2.4, 0.2, 2.1, 3.6]}, "K_at_which_it_is_133_Pa_(1_Torr)": {"rev-vdW-DF2": 396, "r²SCAN-D4": 349, "r²SCAN+rVV10": 387, "PBE0-D4": 400, "range": "51 K, 13% of their mean size"}}, "parts_of_the_first_static_energy_kJ_per_mol": {"parting_the_rigid_molecules_in_rev-vdW-DF2": 120.1, "their_relaxing_in_the_gas_in_rev-vdW-DF2": -13.1, "the_D4_term_of_r²SCAN-D4": 45.7, "the_D4_term_of_PBE0-D4": 89.9}, "in_rev-vdW-DF2": {"mean_bonds_Å": {"relaxed_crystal": {"Al–Br": 2.31, "Al–As": 2.503}, "gas": {"Al–Br": 2.292, "Al–As": 2.512}}, "crystal": {"density_g_per_cm3": 2.469, "short_contacts_between_molecules_Å": {"Br···H": 2.8, "Br···C": 3.8, "H···H": 2.72, "Br···Al": 4.32}, "lowest_optical_modes_at_Γ_cm-1": "25 35 36 37 38 38 45 48 53 63 64 71", "space_group": "P2_1/m", "hall_symbol": "-P 2yb", "cell_Å_and_degrees": [6.684, 10.651, 7.959, 90.0, 113.339, 90.0], "fractional_sites": "Br 0.2628 0.7500 0.9244; Br 0.7225 0.5710 0.7834; As 0.9423 0.7500 0.2411; Al 0.9146 0.7500 0.9181; C 0.2395 0.7500 0.4272; C 0.8017 0.6057 0.3004; H 0.3236 0.8345 0.4101; H 0.2334 0.7500 0.5632; H 0.8800 0.5194 0.2810; H 0.6291 0.6055 0.2066; H 0.8177 0.6143 0.4429"}, "gas": {"Al(C3H9As)Br3": {"search": "The learned potential OrbMol-v2 relaxed 16 shaken starts, with any groups turned, and no other isomer tried. DFT relaxed the shape that it has in the crystal's start, and the potential's lowest. They ended within 0.3 kJ/mol.", "ligand_atoms_at_bonding_distance": "Al has 1 As and 3 Br", "dipole_D": 7.23, "symmetry_within_0.3_Å": {"symmetry_number": 3}, "lowest_modes_cm-1": "20 33 33 75 75 86 120 120 125 146 146 176", "structure_Å": "Br -1.691 -1.265 1.302; Br -1.342 1.069 -1.791; Br 1.242 -1.779 -1.203; As 1.086 1.198 1.026; Al -0.339 -0.373 -0.320; C 0.102 2.599 1.974; C 2.419 2.194 -0.005; C 2.144 0.349 2.438; H -0.609 2.121 2.659; H -0.449 3.196 1.235; H 0.801 3.235 2.532; H 1.896 2.785 -0.767; H 3.086 1.474 -0.497; H 2.992 2.851 0.661; H 2.732 1.107 2.971; H 1.457 -0.156 3.129; H 2.807 -0.393 1.976"}}}, "run_times": ["r²SCAN single point on a molecule, to choose its spin, in VASP (17 atoms): 41 s on 16 vCPUs (AMD EPYC).", "rev-vdW-DF2 relaxation of a crystal and its cell in VASP (34 atoms): 94 s on 16 vCPUs (AMD EPYC).", "rev-vdW-DF2 force constants of a crystal by finite differences in VASP (102 atoms): 1,856 s on 16 vCPUs (AMD EPYC).", "phonons and free energies from the force constants, in Phonopy (34 atoms): 2 s on 4 vCPUs (AMD EPYC).", "single points on a crystal, up to r²SCAN+rVV10, in VASP (34 atoms): 108 s on 16 vCPUs (AMD EPYC).", "single points on a crystal, up to PBE0, in VASP (34 atoms): 392 s on 16 vCPUs (AMD EPYC).", "rev-vdW-DF2 single point on a molecule in its crystal's shape, in VASP (17 atoms): 90 s on 16 vCPUs (AMD EPYC).", "a search of a molecule's shapes, with the learned potential OrbMol-v2 (17 atoms): 20 s on 8 vCPUs (AMD EPYC).", "rev-vdW-DF2 relaxation of a molecule in VASP, 2 runs (17 atoms): 160 to 317 s each on 16 vCPUs (AMD EPYC, Intel Xeon).", "rev-vdW-DF2 force constants of a molecule by finite differences in VASP (17 atoms): 832 s on 16 vCPUs (AMD EPYC).", "single points on a molecule, up to r²SCAN+rVV10, in VASP (17 atoms): 249 s on 16 vCPUs (AMD EPYC).", "single points on a molecule, up to PBE0, in VASP (17 atoms): 109 s on 16 vCPUs (AMD EPYC)."]}